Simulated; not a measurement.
{"formula": "Ti6SnBi", "space_group": "Amm2", "property": "orbital make-up of the electronic states", "method": {"name": "r²SCAN, with Löwdin's projections of the states", "program": "our DFT code", "known_error": "In our tests on 61 crystals, our DFT code and VASP agreed within 0.05 eV on a centre and 1 point on a share nine times in ten, but another choice of orbitals often changes a share by 10 to 60% of itself, and typically moves a centre by 0.1 eV, or by 0.3 for an early metal's d and 0.7 for a metal's p."}, "notes": ["Our DFT code projects the states on free atoms' orbitals, made orthogonal by Löwdin's method, and our own script averages over energy, so counts and shares are approximate.", "A shell's centre is the mean energy of the middle 80% of its filled states, over all its element's atoms, and its marks are the means around their 10% and 90% points. Its count includes its share of the bonds, so a formally empty shell has one too.", "Energies are from the Fermi level, and states are counted down to −17 eV. A shell may have gaps between its marks, so its centre is a mean and needn't be a level. Weight in a distant band can pull a mark far out, and the centre too.", "Densities of states are of both spins, and are converged to about 5%, except beside narrow peaks and in dips. Those at the Fermi level are averaged over about 0.1 eV, so beside a steep edge they take in its tail.", "The rest of the states lies in shells that aren't named, such as most elements' outer s, or in no orbital, as between the atoms. Most metals' empty p shells aren't projected on, so their neighbours' counts and shares take in part of that weight.", "These states are calculated without spin–orbit coupling, which would split Bi 6p and Sn 5p.", "The remaining notes are on the crystal's structure and ground state.", "r²SCAN can give a metal moments that are too large, or that the real one lacks, and can choose the wrong order."], "caution": "The crystal's structure or ground state is in some doubt; see the notes after the results.", "structure": {"cell": {"a": 4.764, "b": 6.264, "c": 9.839}, "sites": [["Ti", "2a", 0, 0, 0], ["Ti", "2b", 0.5, 0, 0.2551], ["Ti", "4d", 0, 0.239, 0.7169], ["Ti", "4e", 0.5, 0.2321, 0.5347], ["Sn", "2a", 0, 0, 0.4562], ["Bi", "2b", 0.5, 0, 0.7975]], "relaxed_in": "r²SCAN", "starting_structure": "a calculated one from the Alexandria database"}, "values": {"filled_shells": {"Ti 3d": {"electrons_per_atom": 3.0, "centre_eV": -1.32, "lower_mark_eV": -3.6, "upper_mark_eV": -0.4}, "Sn 5s": {"electrons_per_atom": 1.4, "centre_eV": -8.4, "lower_mark_eV": -8.7, "upper_mark_eV": -5.6}, "Sn 5p": {"electrons_per_atom": 3.3, "centre_eV": -3.15, "lower_mark_eV": -5.1, "upper_mark_eV": -1.5}, "Bi 6s": {"electrons_per_atom": 1.6, "centre_eV": -12.29, "lower_mark_eV": -12.5, "upper_mark_eV": -9.9}, "Bi 6p": {"electrons_per_atom": 3.8, "centre_eV": -4.06, "lower_mark_eV": -5.4, "upper_mark_eV": -2.2}}, "states_at_the_fermi_level_per_eV_per_atom": 0.57, "mean_states_per_eV_per_atom_in_ranges_from_the_fermi_level": {"−1.5 to 0 eV": 1.09, "−0.3 to 0 eV": 0.61, "0 to 0.3 eV": 0.87, "0 to 1.5 eV": 1.05}, "shares_at_the_fermi_level_percent": {"Ti 3d": 90, "Sn 5p": 2, "Bi 6p": 2, "the rest": 6}, "states_at_the_fermi_level_per_eV_per_atom_of_its_element": {"Ti 3d": 0.68, "Sn 5s": 0.005, "Sn 5p": 0.086, "Bi 6s": 0.006, "Bi 6p": 0.069}}, "ground_state": {"method": "r²SCAN", "program": "our DFT code", "energy_above_hull_meV_per_atom": 15, "magnetic_order": "antiferromagnetic"}, "notes_on_the_results": {"notes": ["Within 1.5 eV of the Fermi level the density of states, per eV and atom and averaged over about 0.1 eV, is highest (1.82) at −0.75 eV. It stays above half of that from −1.18 to −0.28 eV. Within 1.5 eV of the Fermi level it is lowest (0.44) at the lower end of that range.", "The remaining notes are on the crystal's structure and ground state.", "Another structure of this formula, one from OQMD in space group Pm-3, lies 12 meV per atom below the crystal."]}, "run_times": {"this_property": ["Our DFT code, r²SCAN single point with density of states (16 atoms, 192 k-points, 1,078-point k-mesh for the density of states, spin-polarised): 2.4 min on 16 vCPUs (AMD EPYC)."]}}